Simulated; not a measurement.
{"formula": "Cs8Au3Br4", "space_group": "C2/m", "property": "refractive index and optical absorption", "method": {"name": "r²SCAN+rVV10 by independent particles, moved to HSE06's gap, without excitons, local fields, phonons or spin–orbit coupling", "program": "dft", "known_error": "In our test on PbTe, whose gap spin–orbit coupling nearly closes, this method falsely made it a solar cell of 28% efficiency."}, "notes": ["In a magnet one shift for all transitions is crude, and those within an ion's own shell, which colour many such crystals, are missing. If p, d or f levels of Au form a band edge, spin–orbit coupling mixes them, which can brighten a weak or forbidden transition, though not one that parity forbids, and can shrink the spread between polarisations.", "Spin–orbit coupling, which is left out, may change the gap and this spectrum.", "The onsets share the error of HSE06's gap. We have no test on such magnets, and in our tests on 44 magnetic insulators of 3d metals HSE06 missed the measured gap by 0.7 eV on average.", "The remaining notes are on the crystal's structure and ground state.", "The ground state's band edges weren't searched for again with spin–orbit coupling, so its gap with that may be too wide. The ground state's two gaps alone don't show whether spin–orbit coupling has inverted the bands.", "With spin–orbit coupling a gap in r²SCAN+rVV10 is usually too narrow, unless the bands are inverted, so it needn't be nearer the real one than the gap without.", "r²SCAN+rVV10 can choose the wrong magnetic order, or give one to a crystal that really has none."], "caution": "Some of these results are doubtful; see the notes after them.", "structure": {"cell": {"a": 14.39, "b": 14.409, "c": 10.131, "beta": 134.6}, "sites": [["Cs", "4g", 0, 0.2488, 0], ["Cs", "4h", 0, 0.2509, 0.5], ["Cs", "4i", 0.2496, 0, 0.4995], ["Cs", "4i", 0.2524, 0, 0.0042], ["Au", "2a", 0, 0, 0], ["Au", "4e", 0.25, 0.25, 0], ["Br", "2b", 0, 0.5, 0], ["Br", "2d", 0, 0.5, 0.5], ["Br", "4f", 0.25, 0.25, 0.5]], "relaxed_in": "r²SCAN+rVV10", "starting_structure": "a calculated one from the Alexandria database"}, "values": {"refractive_index_at_long_wavelengths": 2.23, "electronic_permittivity": 4.98, "refractive_index_at_589_nm": 1.8, "refractive_index_at_589_nm_by_polarisation": {"at 26° from c": 1.74, "along b": 1.79, "at 18° from a": 1.89}, "birefringence_at_long_wavelengths": 0.363, "birefringence_at_589_nm": 0.153, "abbe_number": null, "onset_of_direct_absorption_at_1_per_μm_eV": 0.53, "onset_above_band_gap_eV": 0.16, "onset_of_direct_absorption_at_10_per_μm_eV": 3.55, "direct_absorption_at_589_nm_per_μm": 1.6, "efficiency_of_an_ideal_solar_cell_0.5_μm_thick_by_direct_absorption_percent": 7.7}, "ground_state": {"method": "r²SCAN+rVV10", "program": "dft", "energy_above_hull_meV_per_atom": 79, "magnetic_order": "antiferromagnetic"}, "notes_on_the_results": {"notes": ["Spin–orbit coupling takes much of r²SCAN+rVV10's gap, so this spectrum, which lacks it, may be far from the real one.", "Every transition is moved up by 0.12 eV, which makes the least direct gap 0.53 eV, as in HSE06. The band gap in HSE06 is 0.38 eV, and without phonons nothing is absorbed between the two.", "The transition across r²SCAN+rVV10's least direct gap is weak: its Kane energy 2|p|²/m is 0.09 eV, as a mean over polarisations. The first transition at that point whose mean Kane energy is 1 eV or more lies 2.87 eV higher.", "Some polarisation reaches 1 per μm at 0.53 eV, and at 0.65 eV all of them do, a spread of 0.11 eV. The first polarisation lies at 26° from c and the last at 20° from a, 88° apart.", "Light of 589 nm lies above the direct gap, so the index there is the real part of a complex one, which we haven't tested and which can change fast with the wavelength. The mean index rises by 0.1799 from 656 to 486 nm, for an Abbe number of 4.5, which doesn't count, since the crystal absorbs at or near those wavelengths.", "The mean indices, the absorption, its onsets and the efficiency are from n and k averaged over the three principal polarisations, whose permittivities are the eigenvalues of the complex tensor. The electronic permittivity is the mean of those eigenvalues in the static limit, and so needn't be the mean index squared. At 589 nm the three polarisations have indices of 1.74, 1.79 and 1.88, and coefficients 4πk/λ of 0.94, 0.73 and 3.2 per μm. The onsets that are given for single polarisations are for linear ones, which needn't be these. Where the polarisations differ much, a real film or powder can be far from their mean, depending on its grains' size and orientation.", "Sunlight (AM1.5G) offers 67.2 mA/cm² above the band gap of 0.38 eV, of which a film 500 nm thick on a mirror, with no reflection at its front, absorbs 61.4 by direct transitions. With only the radiative loss of a perfect absorber with that gap, a film's efficiency would be 7.7%.", "The remaining notes are on the crystal's structure and ground state.", "Each spin is spread over several atoms or lies between them. The spin density's absolute value adds up to 0.93 μB per formula unit, and the moments within atomic spheres, without their signs, to 0.09. The state that counts as parallel spins has a net moment of 1.00 μB per formula unit."]}, "run_times": {"this_property": ["HSE06 single point with band energies, 3 runs (30 atoms, 4 k-points, spin-polarised): from 2.5 min (bands at 5 k-points) to 5.3 min (bands at 10 k-points) on 32 vCPUs (Intel Xeon), summing to 11 min.", "r²SCAN+rVV10 single point with independent-particle optics, 2 runs (30 atoms, 30 k-points, spin-polarised): 6.0 min (1 k-point for the optics, 44 empty bands) and 2.1 h (240 empty bands, k·p interpolation between the k-points) on 16 vCPUs (Intel Xeon).", "Together these used 42 vCPU-hours."]}}